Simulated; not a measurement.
{"formula": "Cr3Ga", "space_group": "Pm-3n", "property": "thermal expansion", "method": {"name": "the quasi-harmonic approximation to first order (Grüneisen's relation), by finite displacements in r²SCAN", "program": "The DFT code for the forces and stresses, with our own scripts for the phonons and their sums", "known_error": "In our test of r²SCAN on 24 metals, mostly elements, the mean coefficient near 300 K was typically 10% from the measured one, and nine in ten were within 27%."}, "notes": ["The phonons are frozen waves at 2 special wavevectors, in supercells of up to 16 atoms, with the crystal pulled and pushed by up to 0.8%.", "The modes and the stiffness are kept as at 0 K, so above 300 K a real crystal's coefficient usually rises further than these do.", "The full quasi-harmonic approximation, which lets the crystal soften as it swells, is no surer than the first order. Here the full approximation takes each frequency as a straight line in the strain. In our test on seven cubic crystals, a fifth to a third of its rise over the first-order value came from that simplification.", "In our test, a finer set of wavevectors typically moved the Grüneisen parameter of a group of modes by under 0.1, but by up to 0.4, and its mean frequency by up to 6%.", "The listed modes are at the volume of 0 K, and their Grüneisen parameters are for pressure from all sides. A single mode's is less sure than a group's, above all at a low frequency.", "Left out are defects, melting and other changes of phase, and any anharmonicity beyond the modes' shift with strain.", "The spins are held in their order of 0 K at every temperature, so the change of volume as that order is lost, as in Invar, is left out too, as is their heat capacity.", "In our test the first-order coefficient in plain r²SCAN was 15% too low for Ti, and 11% for Cu.", "In our test of r²SCAN on magnetic metals, the mean coefficient was 1% too high for Fe, 18% too high for Co, 19% too low for Ni (against values from memory), and 2.4 times the measured one for Cr, which is near its Néel point.", "A mean coefficient is over the directions, and at one temperature unless a range is named. The bulk moduli are Reuss's bound. Those at 0 and 300 K are the static lattice's at those temperatures' volumes, so they have only the softening that comes from swelling. The modes are grouped by frequency, and their Grüneisen parameters are weighted by heat capacity. Those, the thermal pressures and any compliances are at the volume of 0 K with zero-point motion, and the mean coefficient is the thermal pressure over three times the modulus there.", "The remaining notes are on the crystal's structure and ground state.", "r²SCAN puts the magnetic metals Cr, Fe and Co too low in energy beside many of their compounds, so one that has been made can seem unstable, most of all where that element is among its competing phases.", "r²SCAN can give a metal moments that are too large, or that the real one lacks, and can choose the wrong order.", "r²SCAN's large moments on Cr made several metals' volumes over 5% too large in our tests."], "caution": "Some of these results are doubtful; see the notes after them.", "structure": {"cell": {"a": 4.859}, "sites": [["Cr", "6c", 0.25, 0, 0.5], ["Ga", "2a", 0, 0, 0]], "relaxed_in": "r²SCAN", "starting_structure": "a measured one from the Crystallography Open Database"}, "values": {"mean_linear_expansion_at_300_K_1e-6_per_K": 14.3, "mean_linear_expansion_by_temperature_1e-6_per_K": {"100 K": 8.8, "200 K": 13.2, "300 K": 14.3, "400 K": 14.8, "500 K": 15.0, "700 K": 15.1, "1000 K": 15.2, "1300 K": null}, "mean_linear_expansion_from_300_to_1000_K_1e-6_per_K": 15.0, "fully_quasi_harmonic_expansion_at_300_K_1e-6_per_K": 15.2, "mean_gruneisen_parameter_at_300_K": 1.42, "mean_frequency_by_third_of_the_modes_cm-1": {"lowest": 127, "middle": 182, "highest": 240}, "gruneisen_parameter_by_third_of_the_modes": {"lowest": 1.3, "middle": 1.5, "highest": 1.4}, "part_of_mean_expansion_by_third_of_the_modes_1e-6_per_K": {"lowest": 4.6, "middle": 5.1, "highest": 4.6}, "thermal_pressure_at_300_K_MPa_per_K": 3.9, "zero_point_swelling_percent_of_volume": 0.61, "volume_at_300_K_Å3_per_atom": 14.55, "density_at_300_K_g_per_cm3": 6.44, "static_bulk_modulus_GPa": 91, "bulk_modulus_at_0_K_GPa": 90, "bulk_modulus_at_300_K_GPa": 87, "heat_capacity_at_constant_pressure_at_300_K_J_per_K_mol_atoms": 24.0, "specific_heat_at_300_K_J_per_g_K": 0.426, "electrons_part_of_heat_capacity_J_per_K_mol_atoms": 0.3, "calculated_wavevectors": [{"at": "X", "percent_of_zone": 50.0, "modes_as_cm-1_and_gruneisen_parameter": [[90, 1.1], [90, 1.1], [100, 1.0], [100, 1.0], [146, 1.3], [146, 1.3], [159, 1.8], [159, 1.8], [161, 1.6], [161, 1.6], [171, 1.57], [171, 1.57], [184, 1.65], [184, 1.65], [202, 1.58], [202, 1.58], [217, 1.48], [217, 1.48], [234, 1.48], [234, 1.48], [250, 1.61], [250, 1.61], [267, 1.17], [267, 1.17]]}, {"at": "M", "percent_of_zone": 50.0, "modes_as_cm-1_and_gruneisen_parameter": [[105, 1.0], [110, 0.8], [124, 1.3], [129, 1.8], [139, 1.1], [140, 1.5], [149, 2.0], [151, 1.6], [159, 1.5], [163, 1.3], [182, 1.47], [183, 1.64], [191, 1.52], [201, 1.41], [202, 1.38], [203, 1.7], [215, 1.59], [219, 1.45], [228, 1.29], [235, 1.27], [242, 1.62], [243, 1.46], [246, 1.74], [272, 1.25]]}]}, "measured": ["Measured: volume 12.58 Å³/atom (diffraction)."], "ground_state": {"method": "r²SCAN", "program": "dft", "energy_above_hull_meV_per_atom": 66, "magnetic_order": "antiferromagnetic"}, "notes_on_the_results": {"notes": ["The wavevectors were chosen by the learned potential PET-OMat, which gives 16.1 × 10⁻⁶/K for the mean coefficient at 300 K, on a structure that the potential relaxed and DFT didn't. In our tests such a set typically missed a denser one's mean coefficient by 1%, and one time in ten by 4%.", "By 1300 K its mean length has changed by over 1.7%, beyond which this first-order theory isn't trusted. At face value, and if the crystal stays solid, its mean coefficient is 15.2 × 10⁻⁶/K at 1300 K, which isn't counted as a result.", "No mode at these wavevectors has a negative Grüneisen parameter.", "In DFT the crystal has no imaginary mode at the wavevectors that were calculated for these numbers, near the volume that zero-point motion gives it. The electrons are smeared by 0.25 eV, which can hide an instability that comes from states near the Fermi level. The crystal is stable throughout the zone in the learned potential PET-OMat, on a structure that the potential relaxed and DFT didn't.", "A separate calculation of its harmonic spectrum, by frozen waves, found no imaginary mode at its own wavevectors.", "The remaining notes are on the crystal's structure and ground state.", "Its volume ends 14% larger than in the measured structure from which it began, which is beyond the usual error.", "In its magnetic order, a distortion strains the crystal by up to 0.2% and shifts atoms by up to 0.09 Å, which is averaged out in the structure that is given."]}, "run_times": {"this_property": ["The learned potential PET-OMat, relaxation, and quasi-harmonic phonons in supercells (8-atom unit cell): 49 s on 4 vCPUs (AMD EPYC).", "r²SCAN single point, 10 runs (8 atoms, 686 k-points, spin-polarised): 70 s to 1.9 min each on 4 vCPUs (Intel Xeon), summing to 13 min.", "r²SCAN single point, 28 runs (16 atoms, spin-polarised): from 34 s to 97 s (both of those: 126 k-points) on 16 vCPUs, summing to 30 min.", "Together these used 9.1 vCPU-hours."]}}